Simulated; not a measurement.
{"formula": "Na2CeSnI8", "space_group": "P2/m", "property": "orbital make-up of the electronic states", "method": {"name": "r²SCAN+rVV10, with Löwdin's projections of the states", "program": "our DFT code", "known_error": "In our tests on 61 crystals, our DFT code and VASP agreed within 0.05 eV on a centre and 1 point on a share nine times in ten, but another choice of orbitals often changes a share by 10 to 60% of itself, and typically moves a centre by 0.1 eV, or by 0.3 for an early metal's d and 0.7 for a metal's p."}, "notes": ["Our DFT code projects the states on free atoms' orbitals, made orthogonal by Löwdin's method, and our own script averages over energy, so counts and shares are approximate.", "The values leave out spin–orbit coupling.", "The remaining notes are on the crystal's structure and ground state.", "r²SCAN leaves the 4f electron of trivalent Ce at the Fermi level, which can make an insulator a metal. A partly filled 4f shell has several states in r²SCAN, and a calculation can end in one that is up to 0.1 eV per atom above the lowest.", "Without a U, r²SCAN+rVV10 can turn an insulating oxide or halide with moments into a metal.", "r²SCAN+rVV10 can give a metal moments that are too large, or that the real one lacks, and can choose the wrong order."], "caution": "The crystal's structure or ground state is in some doubt; see the notes after the results.", "values": {"filled_shells": null, "shares_at_the_fermi_level_percent": null}, "structure": {"cell": {"a": 7.037, "b": 9.209, "c": 7.495, "beta": 92.83}, "sites": [["Na", "2i", 0, 0.2505, 0], ["Ce", "1g", 0.5, 0, 0.5], ["Sn", "1h", 0.5, 0.5, 0.5], ["I", "2m", 0.2496, 0, 0.1567], ["I", "2n", 0.2441, 0.5, 0.1667], ["I", "4o", 0.2585, 0.252, 0.6521]], "relaxed_in": "r²SCAN+rVV10", "starting_structure": "a calculated one from the Alexandria database"}, "ground_state": {"method": "r²SCAN+rVV10", "program": "our DFT code", "energy_above_hull_meV_per_atom": 73, "magnetic_order": "ferromagnetic", "kind_of_order_is_decided_in_this_method": false}, "notes_on_the_results": {"notes": ["A run for this analysis departs from the ground state's: a moment differs by 0.24 μB. So one of the two isn't converged, or they are in different states. For that reason its figures, which follow, don't count as the crystal's values. Filled states per atom, of the shells that this analysis covers, with their centre, and in brackets their mean energies around the 10% and the 90% mark: Ce 5d, 1.9 electrons at −3.20 eV (−10.78 to −1.37); Ce 4f, 1.1 electrons at −0.66 eV (−1.94 to −0.04); Sn 5s, 1.8 electrons at −5.85 eV (−9.05 to −0.25); Sn 5p, 1.8 electrons at −4.31 eV (−12.17 to −2.49); I 5p, 5.3 electrons at −1.95 eV (−3.27 to −0.96). Energies are from the Fermi level, and states are counted down to −12 eV, or −17 for Ce 5d, Sn 5s, Sn 5p and I 5p. A shell may have gaps between its marks, and a little weight in a distant band can pull either one far out. The d shell of Ce is wide enough to take in part of its neighbours' states, so its count can be too high.", "A run for this analysis departs from the ground state's: a moment differs by 0.24 μB. So one of the two isn't converged, or they are in different states. For that reason its figures, which follow, don't count as the crystal's values. States at the Fermi level, per eV and per atom of each element: Ce 5d 0.194, Ce 4f 3.919, Sn 5s 1.101, Sn 5p 0.037 and I 5p 0.402. So the states there are 2% Ce 5d, 46% Ce 4f, 13% Sn 5s, 37% I 5p and 1% in other orbitals. All the states, of both spins, per eV and atom: 0.715 at the Fermi level. Below it they average 0.403 over 0.3 eV and 0.910 over 1.5 eV, and above it 0.271 and 0.612. Averaged over about 0.1 eV, the curve that gives those means has 0.417 at its own Fermi level, so the figures at the Fermi level depend much on how the states are smeared and sampled. Within 1.5 eV of the Fermi level, and averaged over about 0.1 eV, that density is highest (2.09) at −1.10 eV, and stays above half of that from −2.88 to −0.83 eV, which reaches beyond those 1.5 eV. It is lowest (0.028) at −0.55 eV.", "The remaining notes are on the crystal's structure and ground state.", "The magnetic order is undecided, since the lowest states are too close to rank with confidence.", "The ground state's Fermi level lies about 0.3 eV below a gap of about 0.6 eV, with 1 hole between them for every 12 atoms."]}, "run_times": {"this_property": ["Our DFT code, r²SCAN+rVV10 single point with density of states (12 atoms, 100 k-points, 630-point k-mesh for the density of states, spin-polarised): 4.9 min on 16 vCPUs (Intel Xeon).", "Our DFT code, r²SCAN+rVV10 single point with density of states (12 atoms, 336 k-points, 630-point k-mesh for the density of states, spin-polarised): 5.0 min on 32 vCPUs (Intel Xeon).", "Together these used 4.0 vCPU-hours."]}}